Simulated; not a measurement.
{"property": "core-level binding energies and their shifts (XPS)", "surface": "bare α-Al₂O₃(0001)", "species": "EtCOOH (propionic acid), after a reaction on the surface. It is split into C3H5O2 (bonded to the surface's Al) and H (bonded to the surface's O). Within the adsorbate 1 O–H bond opened.", "structure_from": "r²SCAN+rVV10 in our DFT code relaxed it, after a search with a learned potential. That search was for the whole adsorbate and met this product on the way, so other products may lie lower, and the barrier to it wasn't calculated. In that functional it lies at -2.43 eV from the clean slab and the free adsorbate.", "series": ["Core levels of the products of the adsorption of the carboxylic acids, RCOOH, on bare α-Al₂O₃(0001), changing the group R", "Core levels of the products of the adsorption of ethyl compounds, EtX, on bare α-Al₂O₃(0001), changing the head group X", "Core levels of the products of the adsorption of EtCOOH on bare oxides, changing the oxide", "Core levels of the products of the adsorption of EtCOOH on α-Al₂O₃(0001), changing how the surface is ended"], "slab": "The slab was cut from the bulk crystal, with 4 Al–O₃–Al layers, of which the lowest is held. Its back is bare and relaxed. Here its cell has 56 Al, 86 O, 3 C and 6 H in all, on 1.37 nm², which makes 0.73 of the added species per nm².", "definition": "A binding energy is the energy that takes one electron out of that atom's core shell, with the other electrons relaxed and the nuclei held, as in the main line of an X-ray photoelectron spectrum (XPS). It counts from the clean face's vacuum level, with the substrate's own lines held where they are on the clean face, as spectra are aligned in practice. A measured spectrum counts from the sample's Fermi level, and so lies several eV lower, so it's the distances between the lines here, the substrate's included, that compare with one. A shift is this line less the other, so that a positive one is a higher binding energy. Its initial-state part is the change in the depth of the shell's Kohn–Sham level without a hole, and its final-state part is the rest, which is negative where the hole is better screened. Satellites, multiplets and vibrations are left out.", "method": "Plane-wave PAW DFT in VASP 6.6.1, in r²SCAN, HSE06 and PBEsol, all on that one structure, with a cutoff of 450 eV, real-space projectors, Gaussian smearing of 0.05 eV, the Γ point, and the Coulomb kernel cut off across the vacuum. The PAW files are Al_GW, O, C and H. Each energy is the difference of two self-consistent total energies, with and without the hole (ΔSCF). The hole is spherical and has no spin, and the rest of the core is frozen. The runs have no spin. The electron leaves the slab. Our own classical correction turns the thin slab, with a hole in every cell, into a thick solid with one hole. It treats the hole as a charge in a layered dielectric (after Komsa and Pasquarello, Phys. Rev. Lett. 110, 095505, 2013), whose permittivity is the slab's own answer to a field in r²SCAN. With a hole the bands' fillings are held, with few or no empty bands, so VASP's warnings of too few bands and of their order are expected. The energy is minimised until a step gains under 3 meV, or for at most 16 steps (twice, if those still gain over 30), in PBEsol from the ground state's orbitals, and then in each other functional from the last one's. That aims at the state which grows out of the ground state, though where the hole pulls an empty level down, electrons can drift into it. Charges are Bader's, from critic2, and count the hole's own. They're only a rough guide to a shift, since a hole makes its atom's basin swell, and the border between two atoms of one element moves easily. So a species' gain of Bader electrons overstates what the hole draws from the slab, most of all where its atom is bonded to the surface. A bond here is a distance within about 0.4 Å of the sum of two covalent radii.", "scale": "The calculation gives only differences, so each functional is made to match one measured line of each element, which no shift depends on: O 1s at 539.9 eV in H2O gas (as given by Ozaki et al., 2016); C 1s at 290.84 eV in CH4 gas (as given by Wang and Chong, 2025); Al 2p3/2 at 72.7 eV from the Fermi level in aluminium (as given by Preobrajenski et al., 2021), with HSE06 made to match r²SCAN on AlCl3 gas instead. ", "known_errors": "Our lab check was on OH, water and small molecules on oxides, half of them on TiO₂. r²SCAN missed 14 measured shifts between two lines of one element in one sample by 0.30 eV on average, or 11% of their mean size (HSE06 by 0.31 eV and PBEsol by 0.29 eV), and by 1.1 at most, and had the right sign in 14 of the 14 of 0.2 eV or more. It missed 4 distances between lines of unlike elements by 0.34 eV on average, or 0.16% (HSE06 by 0.26 eV and PBEsol by 0.53 eV), and by 0.5 at most. That met our own marks. The scale of Al is set in a metallic crystal, and carries over to other materials less well. On such scales r²SCAN's binding energies of gases were off from measurements by -0.1 to +0.1 eV for Sn, -1.2 to -0.3 eV for Ti, -1.1 to -0.3 eV for Cr, +0.3 to +0.4 eV for Fe and +0.2 to +0.9 eV for Co (at most 0.3%), and no other element was tested. A distance between such a line and another element's has that error too, and shifts between like compounds should be surer. On the molecules by which we chose the PAW files, r²SCAN's shifts differed on average from those of all-electron PySCF, whose whole core relaxes, by 0.03 eV for O (2%; 8 molecules; 0.05 eV in the final-state part alone), 0.05 eV for C (1%; 10 molecules; 0.03 eV in the final-state part alone) and 0.15 eV for Al (6%; 6 molecules; 0.09 eV in the final-state part alone). In tests on a few insulators and semiconductors, a line moved by 0.03 eV on average and 0.16 at most with the holes twice as far apart, at the same coverage (21 holes, in PBEsol); by 0.03 eV on average and 0.10 at most with a thicker slab (9 holes, in PBEsol); by 0.01 eV on average and 0.08 at most with a finer k-mesh (15 holes, in PBEsol); by 0.03 eV on average and 0.13 at most with a cutoff of 600 eV and exact projectors (9 holes, in r²SCAN). Between our thin slabs of one compound, the distance of the substrate's own lines from each other varies by up to about 0.4 eV (0.7 in SrTiO₃). No shift of a surface species from a free molecule was checked against measurements, and such a one also has the error of the face's vacuum level. The lines are for this coverage, and include the field of the species in the other cells. In three PBEsol tests outside metals, a quarter of the coverage moved a line by 0.14 to 0.37 eV, or 14 to 27% of the species' change to the vacuum level. A line also depends on its structure: bonds 0.02 Å shorter moved one molecule's Hf 4f by 0.22 eV.", "substrate": {"about": "Its own lines are of a hole on one atom near the clean slab's middle, which is only 3 Å under its outermost atoms, moved by their initial-state shifts to the mean of that element's atoms there.", "binding_energy_eV": {"Al 2p3/2": {"r²SCAN": 78.69, "HSE06": 78.57, "PBEsol": 78.47}, "O 1s": {"r²SCAN": 535.34, "HSE06": 535.24, "PBEsol": 535.46}}, "electronic_permittivity_in_the_slab's_middle_in_r²SCAN": 3.2, "change_of_the_vacuum_level_from_the_clean_face's_in_r²SCAN_eV": -0.21}, "lines": [{"line": "O 1s", "atom": "O1", "which_is": "O in C3H5O2, bonded to C, and to Al of the surface", "atoms_like_it_with_itself": 1, "bond_lengths_ang": {"C": [1.3], "surface Al": [1.79]}, "height_over_the_clean_face's_outermost_heavy_atom_ang": 2.2, "binding_energy_eV": {"r²SCAN": 537.49, "HSE06": 537.45, "PBEsol": 537.53}, "shifts": [{"from": "the substrate's own line", "eV": {"r²SCAN": 2.15, "HSE06": 2.21, "PBEsol": 2.07}, "initial-state_part_in_r²SCAN_eV": 1.39, "final-state_part_in_r²SCAN_eV": 0.76}, {"from": "free EtCOOH's O bonded to C", "eV": {"r²SCAN": -0.57, "HSE06": -0.61, "PBEsol": -0.59}, "initial-state_part_in_r²SCAN_eV": 0.53, "final-state_part_in_r²SCAN_eV": -1.1}], "in_r²SCAN": {"bader_charge_without_and_with_the_hole_e": [-1.37, -0.77], "species'_gain_of_bader_electrons_with_the_hole": 0.11, "correction_for_the_hole's_images_already_included_eV": 2.59}}, {"line": "C 1s", "atom": "C2", "which_is": "C in C3H5O2, bonded to 2 O and C", "atoms_like_it_with_itself": 1, "bond_lengths_ang": {"O": [1.24, 1.3], "C": [1.5]}, "height_over_the_clean_face's_outermost_heavy_atom_ang": 2.9, "doubt": "Its energy was slow to settle, probably as electrons drifted into a level that the hole pulls down. So every functional's value may include some or all of that transfer, and a measured line may be split, or lie higher. ", "binding_energy_eV": {"r²SCAN": 293.79, "HSE06": 294.09, "PBEsol": 293.66}, "shifts": [{"from": "free EtCOOH's C bonded to 2 O and C", "eV": {"r²SCAN": -1.18, "HSE06": -1.11, "PBEsol": -1.21}, "initial-state_part_in_r²SCAN_eV": 0.19, "final-state_part_in_r²SCAN_eV": -1.37}], "in_r²SCAN": {"bader_charge_without_and_with_the_hole_e": [1.65, 0.49], "species'_gain_of_bader_electrons_with_the_hole": 0.21, "correction_for_the_hole's_images_already_included_eV": 2.59}}, {"line": "O 1s", "atom": "O3", "which_is": "O in C3H5O2, bonded to C", "atoms_like_it_with_itself": 1, "bond_lengths_ang": {"C": [1.24]}, "hydrogen_bonds": ["accepted from O, 1.52 Å from the H"], "height_over_the_clean_face's_outermost_heavy_atom_ang": 2.3, "binding_energy_eV": {"r²SCAN": 537.03, "HSE06": 536.98, "PBEsol": 537.09}, "shifts": [{"from": "the substrate's own line", "eV": {"r²SCAN": 1.69, "HSE06": 1.74, "PBEsol": 1.63}, "initial-state_part_in_r²SCAN_eV": 1.12, "final-state_part_in_r²SCAN_eV": 0.57}, {"from": "free EtCOOH's O bonded to C", "eV": {"r²SCAN": -1.03, "HSE06": -1.08, "PBEsol": -1.04}, "initial-state_part_in_r²SCAN_eV": 0.25, "final-state_part_in_r²SCAN_eV": -1.28}], "in_r²SCAN": {"bader_charge_without_and_with_the_hole_e": [-1.23, -0.71], "species'_gain_of_bader_electrons_with_the_hole": 0.12, "correction_for_the_hole's_images_already_included_eV": 2.61}}, {"line": "C 1s", "atom": "C4", "which_is": "C in C3H5O2, bonded to 2 H and 2 C", "atoms_like_it_with_itself": 1, "bond_lengths_ang": {"H": [1.09, 1.09], "C": [1.5, 1.52]}, "height_over_the_clean_face's_outermost_heavy_atom_ang": 4.4, "binding_energy_eV": {"r²SCAN": 290.59, "HSE06": 290.63, "PBEsol": 290.6}, "shifts": [{"from": "free EtCOOH's C bonded to 2 H and 2 C", "eV": {"r²SCAN": -0.84, "HSE06": -0.84, "PBEsol": -0.86}, "initial-state_part_in_r²SCAN_eV": -0.08, "final-state_part_in_r²SCAN_eV": -0.76}], "in_r²SCAN": {"bader_charge_without_and_with_the_hole_e": [0.01, -1.07], "species'_gain_of_bader_electrons_with_the_hole": 0.07, "correction_for_the_hole's_images_already_included_eV": 2.84}}, {"line": "C 1s", "atom": "C5", "which_is": "C in C3H5O2, bonded to 3 H and C", "atoms_like_it_with_itself": 1, "bond_lengths_ang": {"H": [1.09, 1.09, 1.09], "C": [1.52]}, "height_over_the_clean_face's_outermost_heavy_atom_ang": 5.1, "binding_energy_eV": {"r²SCAN": 290.34, "HSE06": 290.35, "PBEsol": 290.32}, "shifts": [{"from": "free EtCOOH's C bonded to 3 H and C", "eV": {"r²SCAN": -0.6, "HSE06": -0.6, "PBEsol": -0.62}, "initial-state_part_in_r²SCAN_eV": 0.04, "final-state_part_in_r²SCAN_eV": -0.64}], "in_r²SCAN": {"bader_charge_without_and_with_the_hole_e": [0.02, -1.11], "species'_gain_of_bader_electrons_with_the_hole": 0.06, "correction_for_the_hole's_images_already_included_eV": 2.92}}, {"line": "Al 2p3/2", "atom": "Al6", "which_is": "surface Al bonded to 3 O, and to O of the species", "atoms_like_it_with_itself": 1, "bond_lengths_ang": {"O": [1.71, 1.71, 1.83], "species O": [1.79]}, "height_over_the_clean_face's_outermost_heavy_atom_ang": 0.5, "binding_energy_eV": {"r²SCAN": 78.76, "HSE06": 78.7, "PBEsol": 78.64}, "shifts": [{"from": "the substrate's own line", "eV": {"r²SCAN": 0.07, "HSE06": 0.13, "PBEsol": 0.17}, "initial-state_part_in_r²SCAN_eV": -0.37, "final-state_part_in_r²SCAN_eV": 0.44}], "in_r²SCAN": {"bader_charge_without_and_with_the_hole_e": [2.49, 2.98], "correction_for_the_hole's_images_already_included_eV": 2.32}}, {"line": "O 1s", "atom": "O7", "which_is": "surface O bonded to H and 3 Al", "atoms_like_it_with_itself": 1, "bond_lengths_ang": {"H": [1.03], "Al": [1.83, 1.87, 2.01]}, "hydrogen_bonds": ["donated to O, 1.52 Å from the H"], "height_over_the_clean_face's_outermost_heavy_atom_ang": -0.1, "binding_energy_eV": {"r²SCAN": 537.25, "HSE06": 537.18, "PBEsol": 537.27}, "shifts": [{"from": "the substrate's own line", "eV": {"r²SCAN": 1.91, "HSE06": 1.95, "PBEsol": 1.8}, "initial-state_part_in_r²SCAN_eV": 1.33, "final-state_part_in_r²SCAN_eV": 0.58}], "in_r²SCAN": {"bader_charge_without_and_with_the_hole_e": [-1.59, -0.94], "correction_for_the_hole's_images_already_included_eV": 2.29}}], "agreement_of_the_functionals": {"shifts_whose_sign_they_agree_on": 8, "shifts_whose_sign_they_disagree_on": 0, "other_shifts_within_0.1_eV_of_zero_in_one_or_more": 1, "their_mean_span": "0.08 eV, or 7% of the shifts' mean size"}, "clean_face's_top_atoms'_binding_energies_in_r²SCAN_eV": ["Al bonded to 3 O, 0.0 Å deep: 79.04", "O bonded to 3 Al, 0.1 Å deep: 535.48", "Al bonded to 6 O, 1.0 Å deep: 78.19", "Al bonded to 6 O, 1.3 Å deep: 78.65"], "structure": {"about": "In Å, with z along the outward normal. The atoms with lines are numbered, and the rest of the species and the slab's nearest atoms follow.", "cell_ang": [[12.576, 0.0, 0.0], [-6.288, 10.891, 0.0], [0.0, 0.0, 23.0]], "atoms": ["O1 0.00 0.00 0.00", "C2 1.04 -0.45 0.63", "O3 2.05 -0.91 0.07", "C4 0.94 -0.40 2.13", "C5 2.17 -0.92 2.85", "Al6 -0.25 0.11 -1.77", "O7 1.39 -0.50 -2.33", "H 2.04 -0.85 3.93", "H 2.35 -1.97 2.60", "H 3.06 -0.36 2.58", "H 0.04 -0.95 2.41", "H 0.73 0.64 2.40", "H 1.78 -0.79 -1.42", "O -0.42 1.70 -2.39", "O -1.42 -0.96 -2.40", "Al 2.55 0.61 -3.28", "Al 1.64 -2.04 -3.60", "O 0.49 -2.92 -2.38", "O 3.03 -2.53 -2.40", "O 2.82 -0.86 -4.52", "O 1.16 1.05 -4.51", "O 2.15 2.10 -2.36", "O 4.04 0.16 -2.38", "O 0.08 -1.56 -4.53", "Al -1.93 2.13 -3.24", "O -3.06 1.04 -2.36", "Al -1.03 -2.49 -3.23", "Al 4.36 -1.49 -2.21", "Al -2.82 -0.44 -3.52", "O -1.68 0.70 -4.54", "Al 0.74 2.64 -3.50", "Al -0.16 0.07 -5.38"]}, "run_times": ["the ground state of a slab in VASP, in PBEsol and then r²SCAN and then HSE06, with its answer to a field (151 atoms): 3,976 s on 16 vCPUs (Intel Xeon).", "a core hole of a slab in VASP, in PBEsol and then r²SCAN and then HSE06, 7 runs (151 atoms): 864 to 1,979 s each on 16 vCPUs (AMD EPYC, Intel Xeon)."]}